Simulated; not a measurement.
{"material": "P6₃/mmc Ti₂AlN(0001) on Pm-3m TbZn(111)", "family": "joints between two conductors", "design": {"substrate": "TbZn", "film": "Ti2AlN", "fit": 1}, "method": "One abrupt interface between two stoichiometric slabs in vacuum, at 0 K, with the film strained to the substrate. Indices are on the axes of each space group's standard setting. Each crystal was relaxed beforehand in r²SCAN+rVV10 in VASP. The learned potential PET-MAD ranked its faces and endings, and with D3 chose the arrangement, and but for magnetic metals and some other magnets set the film's thinning and inner displacements and each slab's far face, which DFT holds as they are. r²SCAN+rVV10 in our DFT code (PAW, 480 eV, dipole correction) relaxed up to 6 Å on each side of the interface, and the same atoms of each slab alone, for up to three pairs of endings. The values are those of the pair with the highest work of separation less the cost of its two cuts, which is the potential's less what the bare slabs gain in DFT.", "check_against_measurements": {"summary": "The works were compared with published values for 30 pairs. The 6 pairs of solid elements, whose values rest on estimated surface energies, were 0.27 J/m² off (root mean square), but the 24 of a metal on a carbide, nitride or boride, mostly measured as liquid drops and then raised by 28% (the median by which the solid metals' calculated surface energies exceed their liquids' measured surface tensions), were 1.3 J/m² too high on average, and their differences hardly beat predicting none (1.15 against 1.26 J/m²). The work functions of 41 faces, nearly all of elements, were 0.31 eV off, and 0.11 eV too low on average. Works between other compounds, and the distance, are unchecked. About a fifth of the library was added after this comparison: most of its magnets, ordered alloys and semimetals, every crystal of over 24 atoms, and those with Pr, Nd or a noble gas.", "properties": {"work of separation": {"bar": "missed, with an error in a change of 1.18 J/m², against a bar of 0.45 and 1.44 for predicting no change", "least_change_taken_as_resolved": "1.45 J/m²"}, "contact potential": {"bar": "missed, with an error in a change of 0.41 eV, against a bar of 0.30 and 0.82 for predicting no change", "least_change_taken_as_resolved": "0.45 eV"}}}, "known_limit": "Where our DFT code holds a lanthanide's 4f shell in the core, it uses pslibrary's PAW files with an added f projector. That projector was set by agreement with VASP, so a repeat in VASP isn't wholly independent.", "warnings": ["The 4f electrons of Tb are held in the core, as for a trivalent atom, by pslibrary's PAW files with an added f projector that was set by agreement with VASP.", "Nothing tests how far the two crystals would react in time, or whether this interface could be grown. Other faces, endings or oxygen contents can give very different values."], "caution": "Some of these results are doubtful; see the notes after them.", "substrate": {"formula": "TbZn", "space_group": "Pm-3m", "lattice_lengths_A": [3.546, 3.546, 3.546], "face": "(111)", "cells_in_the_ending": 1, "outer_planes_before_relaxing": "Zn, Tb at 1.0 Å, Zn at 2.0 Å", "on_the_relaxed_bare_face": "each element's outermost atom lies at a depth of 0.0 Å for Zn and 0.7 Å for Tb", "bare_work_function_eV": 3.84}, "film": {"formula": "Ti2AlN", "space_group": "P6_3/mmc", "lattice_lengths_A": [2.975, 2.975, 13.605], "face": "(0001)", "cells_in_the_ending": 1, "outer_planes_before_relaxing": "Ti, N at 1.2 Å, Ti at 2.3 Å", "on_the_relaxed_bare_face": "each element's outermost atom lies at a depth of 0.0 Å for Ti, 1.2 Å for N and 4.6 Å for Al", "note": "The lattice lengths are the unstrained crystal's, and the bare levels the strained film's.", "bare_work_function_eV": 4.92}, "fit": "3 cells of Ti₂AlN(0001) on 1 of TbZn(111), with [01-10] along [10-1], in 21.8 Å² and 36 atoms; the film is strained by −2.7% and −2.7% in the plane and +1.6% along its normal", "values": {"work_of_separation_J_per_m2": 3.49, "shortest_distance_across_A": 2.69, "contact_potential_eV": 1.08}, "standard_errors": {}, "definitions": {"work_of_separation_J_per_m2": "The energy to part the interface into two relaxed slabs, with the film still strained.", "shortest_distance_across_A": "The shortest distance between an atom of the substrate and one of the film.", "contact_potential_eV": "The film's work function less the substrate's, on the bare faces that join."}, "search": ["the learned potential PET-MAD, with D3's dispersion, relaxed 32 placings of 4 pairs of endings, and has a work of separation of 3.88 J/m² for this one", "TbZn ends, before relaxing and in one cell of its face, in Zn, Tb at 1.0 Å, Zn at 2.0 Å", "Ti₂AlN ends, before relaxing and in one cell of its face, in Ti, N at 1.2 Å, Ti at 2.3 Å", "the potential has no spin, and was given Y in place of Tb"], "other_endings": ["in the same DFT with TbZn ending in Tb, Zn at 1.0 Å, Tb at 2.0 Å, which ranks 0.72 J/m² behind: contact potential +2.34 eV and work of separation 2.77 J/m², with a bare work function of 2.58 eV for TbZn and Ti–Zn nearest across (its joined cell's furthest atom, of Zn, moved 0.71 Å)", "in the same DFT with Ti₂AlN ending in Al, Ti at 2.2 Å, which ranks 0.94 J/m² behind: contact potential +0.21 eV and work of separation 2.57 J/m², with a bare work function of 4.06 eV for Ti₂AlN and Al–Zn nearest across (its joined cell's furthest atom, of Zn, moved 0.21 Å)"], "bonding": "shortest distance across 2.69 Å (Ti–Zn, the film's atom first); contacts within 1.17 times their covalent radii and 0.7 Å of both atoms' shortest: Ti–Zn 27.5 per nm² at 2.69–2.87 Å, Ti–Tb 9.2 per nm² at 3.39 Å", "structure": {"cell_A": [[5.015, 0.0, 0.0], [-2.508, 4.343, 0.0], [0.0, 0.0, 38.4]], "symbols": "Tb Zn Tb Zn Tb Zn Tb Zn Tb Zn Tb Zn Al Ti N Ti Al Ti N Ti Al Ti N Ti Al Ti N Ti Al Ti N Ti Al Ti N Ti", "substrate_atoms": 12, "positions_from_the_learned_potential_A": [[2.5, 4.34, 6.96], [-0.0, 2.89, 7.85], [2.51, 1.45, 8.9], [0.0, 0.0, 9.92], [-0.0, 2.89, 10.98], [2.51, 1.45, 11.99], [-2.51, 4.34, 13.02], [0.0, 2.9, 14.02], [2.51, 1.45, 14.98], [-2.5, 4.34, 17.67], [0.01, 2.89, 17.06], [2.52, 1.45, 17.89], [0.02, 2.88, 31.44], [-0.82, 4.34, 29.19], [0.85, 4.34, 28.0], [0.01, 2.89, 26.81], [-0.83, 4.34, 24.58], [0.01, 2.89, 22.34], [3.35, 0.0, 21.16], [-0.83, 4.34, 19.99], [-2.49, 4.33, 31.44], [-0.82, 1.44, 29.19], [0.85, 1.44, 28.0], [-2.5, 4.34, 26.81], [-0.83, 1.44, 24.58], [-2.5, 4.34, 22.35], [0.85, 1.44, 21.16], [-0.82, 1.43, 19.99], [2.52, 1.44, 31.44], [1.68, 2.89, 29.19], [-1.66, 2.89, 28.0], [2.52, 1.44, 26.81], [1.68, 2.89, 24.58], [2.52, 1.44, 22.35], [3.35, 2.88, 21.16], [1.69, 2.89, 19.99]], "relaxed_positions_A": [[2.5, 4.34, 6.96], [-0.0, 2.89, 7.85], [2.51, 1.45, 8.9], [0.0, 0.0, 9.92], [-0.0, 2.89, 10.98], [2.51, 1.45, 11.99], [-2.5, 4.34, 13.02], [0.01, 2.9, 13.95], [2.51, 1.45, 14.96], [-2.5, 4.34, 17.68], [0.0, 2.89, 17.05], [2.52, 1.45, 17.89], [0.02, 2.88, 31.49], [-0.82, 4.33, 29.25], [0.85, 4.33, 28.06], [0.01, 2.88, 26.86], [-0.83, 4.33, 24.63], [0.01, 2.88, 22.37], [3.35, -0.01, 21.17], [-0.82, 4.33, 20.01], [-2.49, 4.32, 31.49], [-0.82, 1.43, 29.25], [0.85, 1.43, 28.06], [-2.5, 4.33, 26.86], [-0.83, 1.44, 24.63], [-2.5, 4.33, 22.38], [0.85, 1.43, 21.17], [-0.82, 1.44, 20.01], [2.53, 1.43, 31.49], [1.69, 2.88, 29.25], [-1.66, 2.88, 28.06], [2.52, 1.43, 26.86], [1.68, 2.88, 24.63], [2.52, 1.43, 22.37], [3.35, 2.88, 21.17], [1.68, 2.89, 20.01]], "largest_force_eV_per_A": 0.022}, "notes_on_the_results": {"warnings": ["The joined cell has rearranged, moving an atom of Zn in TbZn by 1.6 Å, and another search could end elsewhere."]}, "run_times": ["structure search with the learned potential PET-MAD and D3 (36 atoms): 94 s on 16 vCPUs (AMD EPYC).", "r²SCAN+rVV10 relaxation of a slab in our DFT code, 7 runs (12 to 36 atoms): 27 to 129 s each on 16 vCPUs (AMD EPYC, Intel Xeon).", "r²SCAN+rVV10 single point of a slab in our DFT code, 7 runs (12 to 36 atoms): 15 to 82 s each on 16 vCPUs (AMD EPYC)."]}